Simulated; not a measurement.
{"formula": "CaLaV2O6", "space_group": "Pm", "property": "magnetic ordering temperature, exchange couplings and magnons", "method": {"name": "r²SCAN linear response, with a classical Monte Carlo", "program": "The DFT code and UppASD 6.0.2"}, "notes": ["These values belong to the calculated collinear order, which may well not be the real one, and another order would have others.", "The spins are turned slightly, with all the electrons free to relax, and the energy is mapped on E = −Σ J e·e over pairs of unit vectors, so a positive J favours parallel spins.", "The response leaves out the U with which the crystal was relaxed.", "The model leaves out anisotropy, which can hold a collinear order against a small gain.", "The Curie–Weiss temperature is much rougher than an ordering temperature, and can have the wrong sign where couplings compete.", "A coupling's neighbours are the number of such pairs that an atom of its first site has, on average.", "An element's sites are numbered as they come in the structure.", "The remaining notes are on the crystal's structure and ground state.", "In our tests on oxides, the gap in r²SCAN with a U missed measured ones by 0.5 eV on average, and was about as often too wide as too narrow.", "r²SCAN+U can choose the wrong magnetic order, or give one to a crystal that really has none.", "With a U, an order of the d orbitals can distort a crystal far more than it really does."], "caution": "Some of these results are doubtful; see the notes after them.", "structure": {"cell": {"a": 5.438, "b": 7.734, "c": 5.446, "beta": 90.43}, "sites": [["Ca", "1a", 0, 0, 0], ["Ca", "1b", 0.498, 0.5, 0.5732], ["La", "1a", 0.4873, 0, 0.5085], ["La", "1b", 0.9886, 0.5, 0.0593], ["V", "2c", 0.4921, 0.2495, 0.035], ["V", "2c", 0.9913, 0.2503, 0.5349], ["O", "1a", 0.5691, 0, 0.0466], ["O", "1a", 0.9292, 0, 0.5543], ["O", "1b", 0.0637, 0.5, 0.5223], ["O", "1b", 0.4251, 0.5, 0.0178], ["O", "2c", 0.2042, 0.2101, 0.2514], ["O", "2c", 0.2816, 0.2179, 0.7659], ["O", "2c", 0.6928, 0.2865, 0.3103], ["O", "2c", 0.7715, 0.2851, 0.8138]], "relaxed_in": "r²SCAN+U (U = 1 eV on V)", "starting_structure": "a guess, made by putting other elements into another crystal's structure, and relaxing or resizing it with learned potentials"}, "values": {"neel_temperature_K": null, "mean_field_temperature_K": null, "curie_weiss_temperature_K": -27, "model_keeps_the_order": false, "magnon_bandwidth_meV": null, "mean_spins_with_what_they_induce_μB": {"V2": 1.69, "V1": 1.15}, "chief_couplings": [{"pair": "V2–V1", "distance_Å": 3.83, "neighbours": 2, "spins": "parallel", "J_meV": 18.9}, {"pair": "V2–V1", "distance_Å": 3.86, "neighbours": 2, "spins": "parallel", "J_meV": 13.3}, {"pair": "V1–V1", "distance_Å": 3.86, "neighbours": 1, "spins": "opposed", "J_meV": -16.0}, {"pair": "V1–V1", "distance_Å": 3.88, "neighbours": 1, "spins": "opposed", "J_meV": -21.6}, {"pair": "V2–V2", "distance_Å": 3.87, "neighbours": 2, "spins": "opposed", "J_meV": -14.1}, {"pair": "V2–V2", "distance_Å": 5.44, "neighbours": 4, "spins": "parallel", "J_meV": -10.3}]}, "ground_state": {"method": "r²SCAN+U", "program": "dft", "energy_above_hull_meV_per_atom": 0, "magnetic_order": "antiferromagnetic"}, "notes_on_the_results": {"notes": ["In this calculation it is an insulator, with a gap of 0.17 eV. That is judged on a k-mesh, between whose points so narrow a gap may close.", "All of one atom's couplings add up to: V2 +59.0, V1 +106 meV. In such a sum each counts as positive where it favours this order. The model fades them out between 7 and 14 Å, and each sum is of the faded ones, though the chief couplings are given whole. In the model, parallel spins lie 40 meV per spin above this order, with the structure held.", "Cooled in UppASD, the model ends in a spiral or canted state, 0.81 meV per spin below this order. That gain is 1.9% of the cooled state's energy. In that state the V2–V1 pairs at 3.86 Å that are parallel in this order have a mean cosine of +0.66, and the V2–V2 pairs at 5.44 Å that are parallel in this order have a mean cosine of +0.24.", "In a classical Monte Carlo (UppASD) the cooled state orders at 202 K, against 336 K in mean field. Since that state isn't the collinear order that was calculated, neither of its temperatures is given as a value. Couplings from small turns may not hold so far from the calculated order, so they suggest only that turning some spins would lower it.", "The response is on a k-mesh of 54 points, with a smearing of 0.05 eV. The DFT code warned that this smearing is too wide for a gap on that mesh, so the couplings may be far from those at 0 K.", "With the same couplings, quantum spins that all had one S would have mean-field and Curie–Weiss temperatures (S + 1)/S times as large as these classical ones. But the model's moments differ in size, and if the real spins do too, no such factor holds.", "The remaining notes are on the crystal's structure and ground state.", "The crystal's structure is within 0.1 Å of space group Pmn2_1.", "The crystal's relaxation began in space group Pmn2_1 with 20 atoms in the primitive cell, and didn't keep that symmetry."]}, "run_times": {"this_property": ["r²SCAN single point (40 atoms, 36 k-points, spin-polarised, light settings): 73 s on 16 vCPUs (AMD EPYC).", "r²SCAN single point with exchange couplings (40 atoms, 54 k-points, spin-polarised): 8.4 min on 16 vCPUs (Intel Xeon).", "UppASD, classical Heisenberg Monte Carlo temperature scan with the model's ground state (8 spins and 808 couplings per cell, supercells of some thousands of spins): 4.4 min on 2 vCPUs (AMD EPYC).", "Together these used 2.7 vCPU-hours."]}}